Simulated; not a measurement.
{"material": "amorphous SiO₂/largely crystalline HfO₂ with an oxide layer of 50% V and 50% W", "family": "dipole layers between amorphous silica and largely crystalline hafnia", "design": {"dopant": "V", "codopant": "W", "share": 50}, "added_cations_1e14_per_cm2": {"V": 3.63, "W": 3.63}, "method": "Learned potentials made this structure. NEP89 quenched the two films, and PET-MAD relaxed them, and then, with every mass set to 25 u, melted the middle of the stack at 5000 K, held it at 3200 K for 4.5 ps, cooled it to 1400 K in 9 ps and then to 100 K, and relaxed it. r²SCAN at 500 eV (PAW, Γ point, dipole correction) then relaxed it for up to 12 steps, towards 0.12 eV/Å. Atoms tagged 0 stayed where the potentials put them, and those tagged 2 moved as one body. The undoped stacks' and crystalline oxides' values were calculated beforehand in the DFT code, with the same PAW files. A threshold shift is the vacuum step of a blank, which is the same stack with a layer of HfO₂, less this stack's. Each film's order is measured by the strongest Bragg peak of its outermost 12 cations, which is 1 in a perfect crystal. With only that many atoms, even a glass has a sizeable peak by chance. They are mostly atoms that are held during the melt, so either film can be less ordered nearer the layer. A cell counts only if a chain of bonds to oxygen joins the silica to the hafnia. By our own rule, a bond is within 1.25 times the sum of two covalent radii, or 3.1 Å for Ag, Cd, Hg, Tl, Pb, Bi and Po. This test wasn't applied to the blank's cells, or to those of the check against measurements.", "check_against_measurements": "This method missed its check: for six elements, differences between mean shifts were 0.32 V off, where 0.25 was allowed and predicting no change gives 0.44. That supports a large change's direction, and not its size. The other quantities are unchecked. No measured shift was compared for V. No measured shift was compared for W.", "limits": "There is no silicon channel, gate metal or fixed charge, and the layer was put at the interface by hand. The potentials have no explicit long-range electrostatics. PET-MAD's energies favour large dipoles more than r²SCAN's do, so it probably exaggerates differences between layers. The slab's free faces can set its gap. The melt's height is fixed by an assumed volume for each oxide, which the added thickness mostly repeats.", "zero_of_the_shifts": "The blank only adds HfO₂ to HfO₂, which should shift nothing, yet its vacuum step lies 0.26 ± 0.05 V from that of the stack with no layer, for an unknown cause. So the zero of these shifts is unsure by about that much, and those from the blank were mostly more negative than the measured ones. This layer's mean shift is negative from the blank and positive from the stack with no layer, so the calculation doesn't show which way it moves a threshold.", "threshold_shift_of_all_cells_V": {"mean": -0.227, "standard_error": 0.069, "cells": 107, "mean_from_the_stack_with_no_layer": 0.031}, "r2SCAN": {"vacuum_step_hafnia_less_silica_eV": -1.495, "slab_gap_eV": 2.477, "highest_filled_state_shares": {"O": 0.95, "Si": 0.0, "Hf": 0.05, "V": 0.0, "W": 0.0}, "lowest_empty_state_shares": {"O": 0.27, "Si": 0.0, "Hf": 0.01, "V": 0.62, "W": 0.1}, "threshold_shift_V": -0.03, "largest_force_left_eV_per_angstrom": 0.15, "dopants": {"V": {"effective_coordination_number": 3.62, "oxygen_bond_angstrom": 1.709, "share_of_its_oxygens_on_Si": 0.2, "share_of_its_oxygens_on_Hf": 0.13}, "W": {"effective_coordination_number": 4.45, "oxygen_bond_angstrom": 1.831, "share_of_its_oxygens_on_Si": 0.05, "share_of_its_oxygens_on_Hf": 0.42}}, "strongest_Bragg_peak_of_the_outermost": {"Hf": 1.0, "Si": 0.7}, "fewest_bonds_to_cut_to_part_the_films": 3, "Si_O_Si_bridges": 46, "oxygens_on_one_Si": 4, "O_O_bonds": 0}, "structure_from_the_learned_potentials": {"cell_angstrom": [10.5, 10.5, 30.0], "elements": "O Si Si O O O Si O O O O Si O Si Si O Si Si O O O Si Si O O O O O O O O O Si O O O Si Si O O O Si O O O O Si O Si O Si O O O O Si O O Si Si O O Si Si O O Si O Si O O O Hf O O Hf O O Hf O O O Hf Hf Hf O O Hf O O Hf O O Hf O O O Hf O O O O O O Hf Hf O O O O O O O O O O O Hf Hf O O O O O O Hf Hf O O Hf O O Hf Hf Hf O O O O Hf O Hf Hf Hf O O O O V O V O O O V O W O O O W O O O O O O O V O O W W O", "tags": "110111100111101011111011101101111001010000000011000001100111110010010000122122112221122122111222111111122111211212221221112122122211222221111221111111111111111111111111111111", "positions_angstrom": [[1.652, 2.729, 9.534], [1.984, 8.292, 9.188], [0.545, 3.571, 8.661], [0.338, 2.854, 11.832], [10.118, 4.212, 9.804], [8.191, 2.604, 11.05], [4.436, 2.673, 12.881], [4.433, 6.752, 5.074], [5.133, 9.379, 5.57], [7.935, 9.204, 10.194], [4.812, 5.455, 9.277], [8.875, 6.414, 11.161], [1.361, 7.523, 13.94], [8.955, 9.348, 6.711], [5.082, 10.034, 13.187], [5.259, 4.156, 5.13], [0.597, 10.126, 11.129], [6.894, 8.522, 11.266], [5.495, 8.078, 10.54], [5.658, 2.372, 9.79], [8.944, 4.944, 11.845], [8.358, 6.497, 7.964], [4.394, 9.266, 10.651], [5.717, 3.384, 12.136], [10.409, 7.953, 17.285], [4.256, 7.725, 7.511], [8.894, 6.582, 9.524], [9.306, 8.262, 14.68], [6.817, 6.023, 7.888], [4.907, 1.139, 13.148], [7.209, 4.001, 15.699], [4.12, 0.392, 17.422], [5.93, 0.912, 9.139], [9.848, 2.943, 7.687], [9.446, 10.3, 7.925], [3.934, 9.384, 12.209], [4.066, 5.213, 5.508], [1.74, 2.321, 11.136], [5.896, 3.523, 7.54], [5.955, 1.586, 5.615], [10.474, 4.151, 5.397], [6.244, 3.152, 5.994], [1.408, 8.662, 7.748], [2.59, 8.597, 5.507], [10.284, 9.016, 5.785], [8.441, 7.936, 7.284], [6.661, 3.155, 10.831], [9.868, 0.401, 10.404], [6.064, 0.06, 6.228], [7.864, 3.404, 5.808], [1.165, 8.214, 6.214], [2.559, 4.74, 5.06], [1.379, 4.453, 7.564], [7.535, 0.94, 9.043], [1.799, 0.699, 11.178], [1.242, 4.994, 6.012], [0.971, 6.608, 6.043], [2.519, 6.744, 9.147], [9.512, 3.579, 11.187], [8.713, 10.416, 9.397], [5.27, 0.068, 10.323], [7.014, 4.451, 9.915], [9.262, 3.897, 6.472], [3.867, 6.323, 8.301], [3.247, 9.212, 9.565], [5.434, 0.229, 7.728], [4.122, 8.143, 5.913], [0.897, 8.762, 10.285], [6.134, 4.733, 8.602], [9.126, 5.378, 7.114], [7.634, 10.082, 6.071], [3.843, 5.244, 7.107], [3.672, 2.062, 19.243], [5.588, 7.603, 23.123], [5.587, 10.326, 22.929], [0.35, 1.82, 19.263], [9.088, 7.602, 23.121], [7.34, 5.117, 24.884], [0.577, 7.414, 19.291], [7.346, 0.964, 21.325], [9.09, 10.326, 22.93], [0.337, 2.676, 24.934], [9.088, 3.824, 24.511], [8.923, 4.879, 20.78], [7.442, 2.157, 19.701], [3.837, 5.117, 24.884], [9.086, 2.352, 23.121], [3.935, 7.685, 19.28], [3.837, 7.925, 24.936], [7.338, 2.675, 24.94], [9.188, 9.793, 20.911], [0.322, 0.857, 21.173], [0.31, 5.876, 20.972], [9.089, 9.073, 24.513], [0.338, 7.925, 24.936], [0.339, 10.368, 24.887], [0.47, 8.747, 21.056], [2.297, 4.909, 20.765], [8.155, 9.27, 16.962], [8.986, 3.998, 17.386], [7.338, 6.31, 21.3], [5.557, 1.34, 19.525], [3.889, 8.932, 20.921], [0.337, 5.118, 24.884], [2.089, 3.823, 24.511], [7.236, 7.578, 19.603], [3.916, 6.168, 21.348], [3.737, 3.018, 17.359], [7.338, 10.366, 24.887], [6.441, 3.912, 18.559], [5.542, 6.344, 19.283], [9.09, 5.077, 22.927], [4.103, 3.751, 20.366], [2.089, 10.326, 22.929], [5.589, 5.077, 22.928], [5.589, 2.352, 23.124], [7.184, 3.722, 21.035], [5.589, 3.824, 24.511], [7.338, 6.488, 23.411], [2.422, 6.236, 19.314], [3.936, 8.038, 17.241], [7.306, 8.959, 21.116], [2.089, 2.351, 23.122], [9.378, 3.132, 19.905], [3.838, 2.676, 24.937], [3.838, 1.237, 23.412], [5.596, 4.993, 20.78], [7.339, 7.925, 24.938], [2.087, 5.077, 22.928], [2.088, 9.073, 24.512], [1.736, 3.182, 19.966], [5.725, 8.908, 19.178], [0.337, 6.487, 23.41], [5.589, 9.073, 24.513], [0.337, 1.237, 23.411], [2.088, 7.603, 23.12], [3.838, 10.367, 24.888], [3.751, 0.966, 21.233], [2.117, 0.781, 19.206], [2.118, 10.006, 20.806], [2.154, 4.817, 15.999], [7.337, 1.237, 23.413], [3.838, 6.488, 23.41], [5.578, 10.202, 20.801], [8.647, 1.16, 15.441], [3.082, 2.796, 11.941], [7.57, 6.676, 16.936], [10.452, 0.666, 17.468], [9.204, 7.481, 16.252], [9.829, 5.98, 15.797], [3.837, 4.043, 16.008], [10.112, 7.151, 11.938], [8.919, 0.566, 19.326], [7.554, 7.144, 11.751], [0.02, 8.101, 13.354], [2.074, 8.704, 19.13], [0.486, 4.501, 16.687], [4.909, 9.586, 14.746], [4.966, 5.119, 16.409], [8.197, 2.867, 13.505], [7.432, 4.841, 17.37], [10.157, 3.577, 15.14], [9.146, 8.221, 19.502], [2.198, 9.762, 15.775], [0.405, 5.588, 18.094], [0.855, 3.007, 17.546], [0.246, 9.709, 12.652], [6.506, 9.472, 12.562], [8.547, 2.933, 15.018], [8.261, 5.714, 19.09], [4.132, 3.334, 14.36], [3.809, 9.583, 16.3], [8.71, 0.438, 17.133], [7.45, 1.61, 17.678]]}, "structure_after_r2SCAN": {"cell_angstrom": [10.5, 10.5, 30.0], "elements": "O Si Si O O O Si O O O O Si O Si Si O Si Si O O O Si Si O O O O O O O O O Si O O O Si Si O O O Si O O O O Si O Si O Si O O O O Si O O Si Si O O Si Si O O Si O Si O O O Hf O O Hf O O Hf O O O Hf Hf Hf O O Hf O O Hf O O Hf O O O Hf O O O O O O Hf Hf O O O O O O O O O O O Hf Hf O O O O O O Hf Hf O O Hf O O Hf Hf Hf O O O O Hf O Hf Hf Hf O O O O V O V O O O V O W O O O W O O O O O O O V O O W W O", "tags": "110111100111101011111011101101111001010000000011000001100111110010010000122122112221122122111222111111122111211212221221112122122211222221111221111111111111111111111111111111", "positions_angstrom": [[1.685, 2.719, 9.502], [2.02, 8.276, 9.171], [0.545, 3.571, 8.661], [0.449, 2.864, 11.822], [10.129, 4.166, 9.84], [8.219, 2.562, 11.006], [4.528, 2.585, 12.804], [4.433, 6.752, 5.074], [5.133, 9.379, 5.57], [8.066, 9.236, 10.153], [4.815, 5.462, 9.281], [9.043, 6.361, 11.116], [1.806, 7.618, 13.508], [8.955, 9.348, 6.711], [5.232, 9.964, 13.106], [5.259, 4.156, 5.13], [0.616, 10.166, 11.078], [7.102, 8.531, 11.256], [5.72, 8.014, 10.536], [5.652, 2.335, 9.809], [8.936, 4.916, 11.837], [8.358, 6.497, 7.964], [4.546, 9.138, 10.621], [5.819, 3.334, 12.145], [10.784, 7.437, 17.039], [4.256, 7.725, 7.511], [8.923, 6.565, 9.499], [9.705, 7.755, 14.45], [6.817, 6.023, 7.888], [4.969, 1.049, 13.064], [7.477, 3.527, 15.37], [4.401, -0.015, 17.336], [5.948, 0.893, 9.131], [9.848, 2.943, 7.687], [9.446, 10.3, 7.925], [4.1, 9.243, 12.181], [4.066, 5.213, 5.508], [1.813, 2.315, 11.1], [5.896, 3.523, 7.54], [5.955, 1.586, 5.615], [10.474, 4.151, 5.397], [6.244, 3.152, 5.994], [1.408, 8.662, 7.748], [2.59, 8.597, 5.507], [10.284, 9.016, 5.785], [8.441, 7.936, 7.284], [6.705, 3.122, 10.799], [9.932, 0.509, 10.352], [6.064, 0.06, 6.228], [7.864, 3.404, 5.808], [1.165, 8.214, 6.214], [2.559, 4.74, 5.06], [1.379, 4.453, 7.564], [7.548, 0.965, 9.01], [1.854, 0.691, 11.188], [1.242, 4.994, 6.012], [0.971, 6.608, 6.043], [2.497, 6.711, 9.12], [9.547, 3.523, 11.262], [8.76, 10.488, 9.379], [5.348, -0.01, 10.295], [7.019, 4.43, 9.901], [9.262, 3.897, 6.472], [3.867, 6.323, 8.301], [3.353, 9.074, 9.592], [5.434, 0.229, 7.728], [4.122, 8.143, 5.913], [0.936, 8.824, 10.225], [6.134, 4.733, 8.602], [9.126, 5.378, 7.114], [7.634, 10.082, 6.071], [3.843, 5.244, 7.107], [3.979, 1.419, 19.033], [5.912, 6.907, 22.827], [5.91, 9.63, 22.634], [0.663, 1.22, 18.995], [9.411, 6.906, 22.826], [7.663, 4.42, 24.588], [0.885, 6.817, 19.059], [7.742, 0.277, 21.013], [9.414, 9.63, 22.634], [0.661, 1.979, 24.638], [9.411, 3.127, 24.215], [9.242, 4.244, 20.482], [7.768, 1.534, 19.409], [4.16, 4.421, 24.589], [9.409, 1.656, 22.826], [4.24, 7.086, 18.941], [4.16, 7.229, 24.64], [7.661, 1.979, 24.644], [9.459, 9.185, 20.59], [0.612, 0.214, 20.889], [0.634, 5.258, 20.741], [9.413, 8.376, 24.217], [0.662, 7.228, 24.64], [0.662, 9.671, 24.591], [0.76, 8.126, 20.769], [2.627, 4.291, 20.48], [8.557, 8.792, 16.559], [9.224, 3.43, 16.92], [7.662, 5.664, 20.992], [5.886, 0.737, 19.337], [4.212, 8.295, 20.599], [0.66, 4.421, 24.589], [2.412, 3.126, 24.215], [7.545, 6.937, 19.257], [4.25, 5.508, 21.059], [4.074, 2.592, 17.156], [7.661, 9.669, 24.591], [6.76, 3.271, 18.287], [5.835, 5.729, 18.978], [9.413, 4.38, 22.631], [4.424, 3.15, 20.048], [2.412, 9.629, 22.634], [5.912, 4.381, 22.632], [5.912, 1.656, 22.828], [7.517, 3.07, 20.763], [5.912, 3.127, 24.215], [7.661, 5.792, 23.115], [2.741, 5.618, 19.011], [4.213, 7.596, 16.926], [7.603, 8.298, 20.798], [2.412, 1.655, 22.826], [9.688, 2.528, 19.574], [4.161, 1.98, 24.641], [4.161, 0.54, 23.117], [5.935, 4.356, 20.475], [7.662, 7.228, 24.642], [2.41, 4.38, 22.632], [2.412, 8.376, 24.216], [2.058, 2.525, 19.796], [6.046, 8.296, 18.846], [0.66, 5.791, 23.114], [5.912, 8.377, 24.217], [0.66, 0.54, 23.116], [2.411, 6.907, 22.824], [4.161, 9.67, 24.592], [4.043, 0.319, 20.941], [2.391, 0.154, 18.936], [2.415, 9.369, 20.517], [2.535, 4.56, 16.065], [7.66, 0.541, 23.117], [4.161, 5.792, 23.114], [5.911, 9.537, 20.501], [8.946, 0.846, 15.112], [3.182, 2.77, 11.885], [7.915, 6.186, 16.78], [10.749, 0.267, 17.106], [9.574, 6.974, 16.02], [10.168, 5.46, 15.566], [4.174, 3.76, 15.98], [10.471, 6.898, 11.71], [9.262, -0.043, 18.974], [7.889, 7.257, 11.822], [0.327, 7.934, 13.085], [2.389, 8.093, 18.848], [0.824, 4.014, 16.547], [5.125, 9.448, 14.649], [5.506, 4.671, 16.382], [8.868, 2.814, 13.303], [7.603, 4.32, 17.076], [10.74, 3.058, 14.982], [9.443, 7.593, 19.198], [2.424, 9.444, 15.67], [0.508, 5.036, 17.988], [1.248, 2.542, 17.398], [0.16, 9.615, 12.528], [6.685, 9.508, 12.509], [9.021, 2.639, 14.862], [8.49, 5.011, 18.8], [4.271, 3.189, 14.313], [4.036, 9.229, 16.155], [9.024, -0.02, 16.757], [7.684, 0.986, 17.391]]}, "notes_on_the_results": {"note": "This is one small cell. Its step scatters from cell to cell by 0.6 to 1.2 V, depending on the layer, so only the mean of many is a prediction. A state's shares are as the DFT code divides it among the atoms, and another division would give other shares. In 26 of the 107 cells in the mean, cutting 3 bonds or fewer would part the two films. The other 81 have a mean shift of −0.27 ± 0.08 V."}, "run_times": ["melt and quench of 2 cells with the learned potential PET-MAD, 64 runs (174 atoms): 2,150 to 5,982 s each on 4 vCPUs (AMD EPYC, Intel Xeon).", "r²SCAN relaxation, 128 runs (174 atoms): 134 to 1,128 s each on 16 vCPUs (AMD EPYC, Intel Xeon).", "HSE06 single point (174 atoms): 727 s on 16 vCPUs (AMD EPYC)."]}